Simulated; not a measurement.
{"molecule": "IrCp(vtms)", "what": "The cross section and rate for the ionisation of (cyclopentadienyl)(vinyltrimethylsilane)iridium by electrons, with its polarisability, in the gas", "formula": "C10H17IrSi", "ligands": {"Cp": "cyclopentadienyl", "vtms": "vinyltrimethylsilane"}, "about": "Each species is calculated as one molecule in vacuum, in its lowest form found. Molecules are chosen to fill series, and some have never been made.", "note": "IrCp(vtms) has 1 further Ir–C contact at a bonding distance (2.43 Å) and 1 further Ir–H contact at a bonding distance (1.83 Å).", "series": ["The ions of MCp(vtms), in the gas", "The ions of IrCpL (L neutral), in the gas"], "method": {"structure": "The lowest form found of the neutral, a singlet, from starts that the learned potential OrbMol-v2 proposed. It was relaxed in ωB97X-D3(BJ), in PySCF.", "cross_section": "The binary-encounter-Bethe (BEB) model of Kim and Rudd (Phys. Rev. A 50, 3954), a formula with no fitted constant, on the binding and kinetic energies of Hartree–Fock orbitals from PySCF 2.15.1. Those are in def2-TZVP. The level with the largest share (94%) of the orbital that ωB97X-D3(BJ)'s ion lacks is moved to ωB97M-V's vertical ionisation energy, as is any that lies above that, and the others keep Hartree–Fock's energies, which are often too deep. The rates depend strongly on those levels, so they're rougher than the peak. It's the total over all the ions that a collision gives, but leaves out excitation followed by autoionisation. Orbitals of like energies are listed together. Atoms beyond Ne have that basis uncontracted, and SBKJC core potentials, after Huo and Kim (Chem. Phys. Lett. 319, 576). Ionisation from those cores is left out.", "on_G₀W₀'s_levels": "The same sum, on ωB97X-D3(BJ)'s orbitals in that basis, with their binding energies from PySCF's G₀W₀ (density-fitted, by analytic continuation), and with no level moved. Each estimates a band of the photoelectron spectrum, without spin–orbit coupling, though beyond about 20 eV a real band often breaks up into satellites. Levels that DFT puts deeper than 40 eV only keep DFT's energies, and are marked so. A level's make-up is Löwdin's, in the free atoms' orbitals.", "dipole_and_polarisability": "ωB97M-V without its VV10 term, in PySCF, with all electrons in x2c-TZVPPall and diffuse functions. The polarisability is the electronic part alone, from the dipole in small static fields."}, "checks_against_measurements": ["On 1 measured peak cross section of a transition metal's compound, BEB on Hartree–Fock's levels is off by 0.30 Å² (2.0%), but that is too few to judge. BEB on G₀W₀'s levels is off by 9.7%.", "The rates, and the cross sections away from the peak, aren't checked.", "On 23 measured first photoelectron bands of transition metals' compounds (mostly closed shells), G₀W₀ is off by a mean of 0.25 eV (2.6%) and at most 0.7 eV, which passes the limit of 5% that was set beforehand. Their deeper levels aren't checked.", "On 16 measured polarisabilities (of hydrides, halides, three metallocenes and OsO4), ωB97M-V is off by a mean of 0.31 Å³ (3.6%), which passes the limit of 6% that was set beforehand, as do its trends. It had no case like this one, so this counts as unchecked."], "vertical_ionisation_energy_eV": {"ωB97M-V": 6.54, "PBE0-D3(BJ)": 6.44, "r²SCAN-D4": 6.38, "B2GP-PLYP-D3(BJ)": 6.55}, "Hartree–Fock_orbitals_[binding_eV,kinetic_eV,electrons]": [[6.9, 37.9, 2, "moved to the ionisation energy"], [9.4, 52.7, 2], [9.7, 32.1, 2], [10.0, 50.9, 4], [10.9, 37.0, 4], [11.6, 31.3, 2], [11.9, 31.2, 2], [12.6, 31.6, 2], [14.2, 28.1, 4], [14.5, 26.8, 4], [14.7, 35.7, 4], [15.0, 25.3, 4], [15.3, 30.5, 2], [15.7, 26.5, 2], [15.9, 30.7, 4], [16.5, 25.0, 2], [17.5, 22.9, 2], [19.8, 26.6, 2], [20.6, 35.7, 4], [21.1, 32.4, 2], [24.7, 33.0, 2], [25.2, 32.1, 2], [26.0, 32.6, 2], [26.7, 41.1, 4], [27.4, 33.7, 2], [32.4, 38.0, 2], [65.8, 59.9, 6], [113.2, 45.6, 2], [305.5, 435.9, 20]], "BEB_cross_section_Å²": {"8 eV": 0.474, "10 eV": 1.21, "12 eV": 2.88, "15 eV": 6.25, "20 eV": 13.6, "30 eV": 24.1, "50 eV": 32.6, "70 eV": 34.2, "100 eV": 33.1, "200 eV": 26.1, "500 eV": 15.2, "1000 eV": 9.18}, "its_peak": {"eV": 72, "Å²": 34.2}, "BEB_rate_coefficient_for_Maxwellian_electrons_m³_per_s": {"kT = 2 eV": {"value": 1.8e-15, "with_the_methods'_highest_and_lowest_ionisation_energies": [1.8e-15, 2e-15]}, "kT = 3 eV": {"value": 1e-14, "with_the_methods'_highest_and_lowest_ionisation_energies": [1e-14, 1.1e-14]}, "kT = 5 eV": {"value": 5.4e-14, "with_the_methods'_highest_and_lowest_ionisation_energies": [5.4e-14, 5.5e-14]}, "kT = 10 eV": {"value": 2.5e-13, "with_the_methods'_highest_and_lowest_ionisation_energies": [2.5e-13, 2.5e-13]}}, "on_G₀W₀'s_levels": {"G₀W₀_levels_[binding_eV,kinetic_eV,electrons,make-up]": [[6.5, 41.4, 2, "62% C 2p, 30% Ir 5d"], [7.6, 52.5, 2, "79% Ir 5d"], [8.1, 53.0, 2, "73% Ir 5d"], [8.3, 49.6, 2, "70% Ir 5d, 26% C 2p"], [9.3, 32.3, 2, "87% C 2p"], [10.0, 34.3, 2, "61% C 2p"], [10.3, 32.1, 2, "71% C 2p"], [10.6, 35.1, 2, "65% C 2p"], [10.9, 34.7, 2, "66% C 2p"], [11.4, 33.2, 2, "57% C 2p"], [13.1, 28.6, 4, "60% C 2p, 34% H 1s"], [13.3, 36.6, 4, "76% C 2p"], [13.5, 27.1, 4, "60% C 2p, 34% H 1s"], [13.9, 26.0, 4, "64% C 2p, 29% H 1s"], [13.9, 31.0, 2, "68% C 2p, 25% H 1s"], [14.3, 31.7, 4, "62% C 2p, 24% H 1s"], [14.4, 25.7, 2, "65% C 2p, 22% H 1s"], [15.0, 25.5, 2, "60% C 2p, 23% H 1s"], [15.8, 23.3, 2, "60% C 2p"], [17.8, 26.9, 2, "52% C 2p, 28% H 1s"], [18.2, 36.6, 4, "47% C 2p, 26% C 2s"], [18.4, 33.1, 2, "35% C 2s, 26% H 1s"], [21.8, 33.2, 4, "50% C 2s, 36% H 1s"], [22.4, 34.1, 2, "53% C 2s, 29% H 1s"], [22.8, 41.9, 4, "55% C 2s, 28% C 2p"], [23.3, 33.6, 2, "56% C 2s"], [27.2, 38.5, 2, "61% C 2s, 25% C 2p"], [58.9, 60.4, 6, "98% Ir 5p", "DFT's"], [102.1, 46.7, 2, "95% Ir 5s", "DFT's"], [279.6, 435.5, 20, "99% C 1s", "DFT's"]], "BEB_cross_section_Å²": {"8 eV": 0.538, "10 eV": 2.17, "12 eV": 4.71, "15 eV": 9.49, "20 eV": 18.4, "30 eV": 30.5, "50 eV": 39.2, "70 eV": 40.5, "100 eV": 38.7, "200 eV": 30.0, "500 eV": 17.3, "1000 eV": 10.4}, "its_peak": {"eV": 68, "Å²": 40.5}, "BEB_rate_coefficient_for_Maxwellian_electrons_m³_per_s": {"kT = 2 eV": 2.8e-15, "kT = 3 eV": 1.5e-14, "kT = 5 eV": 7.5e-14, "kT = 10 eV": 3.3e-13}, "agreement": "Its first level, at 6.49 eV, is 1% below ωB97M-V's vertical ionisation energy without its spin–orbit shift. Its peak is 18% above that on Hartree–Fock's levels, and its rate at kT = 3 eV is 48% above theirs."}, "in_ωB97M-V": {"dipole_moment_D": 1.57, "mean_polarisability_Å³": 25.7}, "atoms_in_ωB97X-D3(BJ)_Å": "Ir 0.000 0.000 0.000; C -0.354 -1.885 1.193; C -0.640 -0.751 1.987; C 0.562 0.062 2.031; C 1.619 -0.665 1.354; C 1.041 -1.833 0.803; H -1.055 -2.677 0.930; H -1.595 -0.510 2.453; H 0.687 0.984 2.600; H 2.658 -0.352 1.263; H 1.557 -2.581 0.202; C 0.477 1.885 -0.759; C -0.932 1.845 -0.402; Si -2.067 1.022 -1.573; C -2.654 2.025 -3.051; C -0.928 -0.353 -2.221; C -3.580 0.304 -0.737; H 1.156 2.486 -0.141; H 0.765 1.899 -1.820; H -1.276 2.390 0.484; H -1.804 2.498 -3.568; H -3.341 2.826 -2.732; H -3.188 1.393 -3.780; H 0.070 -0.666 -1.708; H -1.473 -1.290 -2.392; H -0.472 -0.019 -3.167; H -4.208 -0.240 -1.461; H -4.197 1.109 -0.305; H -3.299 -0.386 0.072", "run_times": ["ωB97X-D3(BJ) relaxations of a neutral species, with its vibrations, and its single points in four functionals and with spin–orbit coupling, and its ions at that structure, its Hartree–Fock orbitals and its dipole in small fields, in PySCF (29 atoms): 2,878 s on 16 vCPUs (AMD EPYC).", "ωB97X-D3(BJ) single points of a neutral and its cation, with the neutral's Hartree–Fock orbitals and G0W0 levels, in PySCF (29 atoms): 329 s on 16 vCPUs (Intel Xeon)."]}